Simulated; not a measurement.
{"formula": "Y2CrN4", "space_group": "P2_1/m", "property": "electric field gradients and quadrupole couplings", "method": {"name": "r²SCAN", "program": "dft", "known_error": "In our tests on 74 crystals, 83 quadrupole couplings of various elements lay typically 10% from the measured ones, and within 25% four times in five, though small ones can be far off."}, "notes": ["The gradients are for atoms at rest. Vzz is the tensor's principal value of largest size. A coupling is the size of eQVzz/h, for the isotope's tabulated quadrupole moment Q (Stone, IAEA, INDC(NDS)-0833, 2021). A site's number counts its element's sites in the structure's order.", "The remaining notes are on the crystal's structure and ground state.", "The gap in r²SCAN is typically 20 to 30% too narrow, by our tests."], "caution": "Some of these results are doubtful; see the notes after them.", "structure": {"cell": {"a": 5.474, "b": 5.429, "c": 6.606, "beta": 108.14}, "sites": [["Y", "2e", 0.2003, 0.25, 0.0369], ["Y", "2e", 0.273, 0.25, 0.5641], ["Cr", "2e", 0.7557, 0.25, 0.1989], ["N", "2e", 0.5513, 0.25, 0.3521], ["N", "2e", 0.586, 0.25, 0.936], ["N", "4f", 0.0323, 0.5055, 0.7427]], "relaxed_in": "r²SCAN", "starting_structure": "a calculated one from the Alexandria database"}, "values": {"sites": {"Y1": {"Vzz_1e21_V_per_m2": -11.3, "asymmetry": 0.61}, "Y2": {"Vzz_1e21_V_per_m2": -8.82, "asymmetry": 0.32}, "Cr": {"Vzz_1e21_V_per_m2": 3.01, "asymmetry": 0.21, "isotope": "53Cr", "quadrupole_coupling_size_MHz": 10.9, "highest_NQR_line_MHz": 5.5}, "N1": {"Vzz_1e21_V_per_m2": 1.56, "asymmetry": 0.17, "Vzz_axis": "along b", "isotope": "14N", "quadrupole_coupling_size_MHz": 0.771, "highest_NQR_line_MHz": 0.611}, "N2": {"Vzz_1e21_V_per_m2": -1.45, "asymmetry": 0.13, "Vzz_axis": "towards a neighbouring Cr", "isotope": "14N", "quadrupole_coupling_size_MHz": 0.716, "highest_NQR_line_MHz": 0.561}, "N3": {"Vzz_1e21_V_per_m2": 1.13, "asymmetry": 0.96, "Vzz_axis": "at 78° to its shortest bond (to Cr)", "isotope": "14N", "quadrupole_coupling_size_MHz": 0.561, "highest_NQR_line_MHz": 0.555}}}, "ground_state": {"method": "r²SCAN", "program": "dft", "energy_above_hull_meV_per_atom": 75, "magnetic_order": "none"}, "notes_on_the_results": {"notes": ["By Löwdin's projections, N1's p orbital along the axis of Vzz holds 1.37 electrons, and the two across it 1.37 each on average; N2's p orbital along the axis of Vzz holds 1.35 electrons, and the two across it 1.34 each on average; N3's p orbital along the axis of Vzz holds 1.36 electrons, and the two across it 1.37 each on average. These counts move charge from anions to cations, so they compare only between sites with like neighbours, and to about 0.03 electron. In our tests an imbalance of under 0.2 electron followed the gradient poorly.", "Where the asymmetry is near 1, Vzz's sign and axis say little."]}, "run_times": {"this_property": ["r²SCAN single point with electric field gradients (14 atoms, 210 k-points): 15 s on 4 vCPUs (AMD EPYC).", "r²SCAN single point (14 atoms, 210 k-points): 32 s on 4 vCPUs (AMD EPYC).", "Together these used 3.1 vCPU-minutes."]}}